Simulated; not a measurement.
{"formula": "HfZnAl4", "space_group": "Cmmm", "property": "Bader charges", "method": {"name": "r²SCAN, with Bader's analysis of the density", "program": "our DFT code", "known_error": "In our tests on over 100 crystals, our DFT code's and VASP's mean charges of an element differed by 0.01 e in the median, and by about 0.3 e at most, in perchlorates, where our DFT code's match a calculation with all the electrons."}, "notes": ["Sites are numbered by element in the order of the structure's list, and are given only where an element's atoms differ by 0.05 e or more.", "A Bader charge is not an oxidation state: in a salt it's usually smaller, and in an alloy it also counts how the atoms share the space.", "Our own script averages the atoms' charges, and gives any maximum of the density on a bond between two like atoms of a non-metal or metalloid to those atoms.", "Electrons between the atoms, as in an electride, count as an atom's unless the density has a maximum there.", "The values leave out spin–orbit coupling."], "values": {"mean_charges_e": {"Hf": 0.86, "Zn": -0.64, "Al": -0.05}, "charges_of_unlike_sites_e": {"Al1": 0.07, "Al2": -0.18}, "mean_basin_volumes_Å3": {"Hf": 16.5, "Zn": 16.9, "Al": 16.3}}, "structure": {"cell": {"a": 4.047, "b": 12.279, "c": 3.968}, "sites": [["Hf", "2a", 0, 0, 0], ["Zn", "2c", 0.5, 0, 0.5], ["Al", "4i", 0, 0.3348, 0], ["Al", "4j", 0, 0.1698, 0.5]], "relaxed_in": "r²SCAN", "starting_structure": "a calculated one from the Alexandria database"}, "ground_state": {"method": "r²SCAN", "program": "our DFT code", "energy_above_hull_meV_per_atom": 90, "magnetic_order": "none"}, "run_times": {"this_property": ["Our DFT code, r²SCAN single point with Bader charges (6 atoms, 864 k-points): 36 s on 4 vCPUs (Intel Xeon)."]}}